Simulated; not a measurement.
{"formula": "Ba3Fe2MoO9", "space_group": "P-3m1", "property": "Bader charges", "method": {"name": "r²SCAN+U (U = 2.5 eV on Fe and 2.7 eV on Mo), with Bader's analysis of the density", "program": "our DFT code", "known_error": "In our tests on over 100 crystals, our DFT code's and VASP's mean charges of an element differed by 0.01 e in the median, and by about 0.3 e at most, in perchlorates, where our DFT code's match a calculation with all the electrons."}, "notes": ["Sites are numbered by element in the order of the structure's list, and are given only where an element's atoms differ by 0.05 e or more.", "A Bader charge is not an oxidation state: in a salt it's usually smaller, and in an alloy it also counts how the atoms share the space.", "Our own script averages the atoms' charges, and gives any maximum of the density on a bond between two like atoms of a non-metal or metalloid to those atoms.", "The remaining notes are on the crystal's structure and ground state.", "In our tests on oxides, the gap in r²SCAN with a U missed measured ones by 0.5 eV on average, and was about as often too wide as too narrow.", "r²SCAN+U can choose the wrong magnetic order, or give one to a crystal that really has none."], "values": {"mean_charges_e": {"Ba": 1.59, "Fe": 1.88, "Mo": 2.85, "O": -1.27}, "charges_of_unlike_sites_e": {"O1": -1.3, "O2": -1.25}, "mean_basin_volumes_Å3": {"Ba": 20.8, "Fe": 7.8, "Mo": 8.3, "O": 12.4}}, "structure": {"cell": {"a": 5.706, "c": 7.012}, "sites": [["Ba", "1a", 0, 0, 0], ["Ba", "2d", "1/3", "2/3", 0.3296], ["Fe", "2d", "1/3", "2/3", 0.8525], ["Mo", "1b", 0, 0, 0.5], ["O", "3e", 0.5, 0, 0], ["O", "6i", 0.1598, 0.8402, 0.658]], "relaxed_in": "r²SCAN+U (U = 2.5 eV on Fe and 2.7 eV on Mo)", "starting_structure": "a calculated one from the Alexandria database"}, "ground_state": {"method": "r²SCAN+U", "program": "our DFT code", "energy_above_hull_meV_per_atom": 0, "magnetic_order": "antiferromagnetic"}, "run_times": {"this_property": ["Our DFT code, r²SCAN+U single point with Bader charges (15 atoms, 243 k-points, spin-polarised): 30 s on 16 vCPUs (AMD EPYC)."]}}